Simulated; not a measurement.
{"formula": "BaTbAgS3", "space_group": "C2/m", "property": "infrared spectrum", "method": {"name": "r²SCAN+rVV10, from the harmonic vibrations at Γ and the Born charges, with the response to a field in r²SCAN", "program": "our DFT code", "known_error": "In our tests of r²SCAN on 200 measured infrared and Raman lines of 41 crystals, half of the frequencies were within 1.6% and nine in ten within 7%, soft ones worst, but no intensity was compared with a measurement; none of those tests used our PAW files with 4f in the core."}, "notes": ["By symmetry, the optical modes are 10Ag + 5Bg, seen in Raman spectra alone; and 6Au + 12Bu, seen in infrared spectra alone.", "Only a few kinds of bond are examined in naming a mode's motion, so it may also stretch others.", "The lines are at their harmonic, transverse frequencies. Stability away from Γ wasn't calculated. Intensities are areas, averaged over directions and for a mole of the formula as it's written. A relative one has the largest as 100, and is null where symmetry forbids the line. Brackets give the direction of the field that is absorbed. Only the main shares of the kinetic energy are given.", "The remaining notes are on the crystal's structure and ground state.", "A real form can lie above another if it is made at high pressure or temperature. DFT can also misrank two forms, as r²SCAN puts rutile above anatase, and hcp Co above bcc.", "Tb is calculated as trivalent, with its 4f electrons held in the core, so their moment and levels are left out. Its PAW file is pslibrary's, regenerated with an added f projector that was set by agreement with VASP.", "r²SCAN+rVV10 puts Cu's and Ag's filled d levels too high, so such a compound's gap is typically 0.6 to 1.1 eV too narrow, and can close."], "caution": "Some of these results are doubtful; see the notes after them.", "structure": {"cell": {"a": 17.476, "b": 4.049, "c": 8.521, "beta": 102.96}, "sites": [["Ag", "4i", 0.0196, 0, 0.7099], ["Ba", "4i", 0.3649, 0, 0.929], ["Tb", "4i", 0.3364, 0, 0.4178], ["S", "2a", 0, 0, 0], ["S", "2d", 0, 0.5, 0.5], ["S", "4i", 0.1736, 0, 0.368], ["S", "4i", 0.1768, 0, 0.8058]], "relaxed_in": "r²SCAN+rVV10", "starting_structure": "a calculated one from the Materials Project"}, "values": {"infrared_active_lines": 18, "strongest_line_cm-1": 176, "its_intensity_km_per_mol": 529, "total_intensity_km_per_mol": 2361, "highest_polar_longitudinal_frequency_cm-1": 303, "lines": [{"frequency_cm-1": 19, "symmetry": "Au (∥ b)", "relative_intensity": 0, "raman_active": false, "kinetic_energy": "Ag 76%"}, {"frequency_cm-1": 47, "symmetry": "Bu (⊥ b)", "relative_intensity": 0, "raman_active": false, "kinetic_energy": "Ag 54%, Tb 16%, S 15%"}, {"frequency_cm-1": 47, "symmetry": "Ag", "relative_intensity": null, "raman_active": true, "kinetic_energy": "Ag 88%"}, {"frequency_cm-1": 51, "symmetry": "Bu (⊥ b)", "relative_intensity": 0, "raman_active": false, "kinetic_energy": "Ag 71%, Tb 19%"}, {"frequency_cm-1": 52, "symmetry": "Bg", "relative_intensity": null, "raman_active": true, "kinetic_energy": "Ag 100%"}, {"frequency_cm-1": 59, "symmetry": "Ag", "relative_intensity": null, "raman_active": true, "kinetic_energy": "Ba 43%, Tb 39%"}, {"frequency_cm-1": 66, "symmetry": "Bu (⊥ b)", "relative_intensity": 0, "raman_active": false, "kinetic_energy": "Ba 52%, Tb 26%"}, {"frequency_cm-1": 67, "symmetry": "Bg", "relative_intensity": null, "raman_active": true, "kinetic_energy": "Tb 74%"}, {"frequency_cm-1": 70, "symmetry": "Au (∥ b)", "relative_intensity": 0, "raman_active": false, "kinetic_energy": "Ba 50%, Tb 39%"}, {"frequency_cm-1": 89, "symmetry": "Bg", "relative_intensity": null, "raman_active": true, "kinetic_energy": "Ba 83%, Tb 17%"}, {"frequency_cm-1": 92, "symmetry": "Ag", "relative_intensity": null, "raman_active": true, "kinetic_energy": "Tb 40%, Ag 31%, Ba 28%"}, {"frequency_cm-1": 109, "symmetry": "Ag", "relative_intensity": null, "raman_active": true, "kinetic_energy": "Ag 63%, Tb 25%"}, {"frequency_cm-1": 119, "symmetry": "Bu (⊥ b)", "relative_intensity": 12, "raman_active": false, "kinetic_energy": "Ba 55%, Tb 29%, S 15%"}, {"frequency_cm-1": 124, "symmetry": "Ag", "relative_intensity": null, "raman_active": true, "kinetic_energy": "Ba 82%"}, {"frequency_cm-1": 138, "symmetry": "Ag", "relative_intensity": null, "raman_active": true, "kinetic_energy": "Tb 63%, Ba 29%"}, {"frequency_cm-1": 164, "symmetry": "Bu (⊥ b)", "relative_intensity": 38, "raman_active": false, "kinetic_energy": "S 79%", "motion": "stretches Ag–S"}, {"frequency_cm-1": 166, "symmetry": "Au (∥ b)", "relative_intensity": 95, "raman_active": false, "kinetic_energy": "S 88%", "motion": "stretches Ag–S"}, {"frequency_cm-1": 176, "symmetry": "Bu (⊥ b)", "relative_intensity": 100, "raman_active": false, "kinetic_energy": "S 84%", "motion": "stretches Ag–S"}, {"frequency_cm-1": 186, "symmetry": "Au (∥ b)", "relative_intensity": 11, "raman_active": false, "kinetic_energy": "S 90%"}, {"frequency_cm-1": 197, "symmetry": "Bu (⊥ b)", "relative_intensity": 55, "raman_active": false, "kinetic_energy": "S 86%", "motion": "stretches Ag–S"}, {"frequency_cm-1": 202, "symmetry": "Bg", "relative_intensity": null, "raman_active": true, "kinetic_energy": "S 91%"}, {"frequency_cm-1": 203, "symmetry": "Ag", "relative_intensity": null, "raman_active": true, "kinetic_energy": "S 94%"}, {"frequency_cm-1": 205, "symmetry": "Au (∥ b)", "relative_intensity": 56, "raman_active": false, "kinetic_energy": "S 87%"}, {"frequency_cm-1": 222, "symmetry": "Au (∥ b)", "relative_intensity": 3, "raman_active": false, "kinetic_energy": "S 100%"}, {"frequency_cm-1": 223, "symmetry": "Bu (⊥ b)", "relative_intensity": 62, "raman_active": false, "kinetic_energy": "S 82%, Tb 17%"}, {"frequency_cm-1": 228, "symmetry": "Ag", "relative_intensity": null, "raman_active": true, "kinetic_energy": "S 89%"}, {"frequency_cm-1": 232, "symmetry": "Bg", "relative_intensity": null, "raman_active": true, "kinetic_energy": "S 99%"}, {"frequency_cm-1": 237, "symmetry": "Bu (⊥ b)", "relative_intensity": 0, "raman_active": false, "kinetic_energy": "S 92%"}, {"frequency_cm-1": 237, "symmetry": "Ag", "relative_intensity": null, "raman_active": true, "kinetic_energy": "S 94%"}, {"frequency_cm-1": 255, "symmetry": "Bu (⊥ b)", "relative_intensity": 0, "raman_active": false, "kinetic_energy": "S 95%", "motion": "stretches Ag–S"}, {"frequency_cm-1": 276, "symmetry": "Bu (⊥ b)", "relative_intensity": 9, "raman_active": false, "kinetic_energy": "S 99%", "motion": "stretches Ag–S"}, {"frequency_cm-1": 285, "symmetry": "Ag", "relative_intensity": null, "raman_active": true, "kinetic_energy": "S 99%"}, {"frequency_cm-1": 297, "symmetry": "Bu (⊥ b)", "relative_intensity": 2, "raman_active": false, "kinetic_energy": "S 99%"}]}, "ground_state": {"method": "r²SCAN+rVV10", "program": "our DFT code", "energy_above_hull_meV_per_atom": 21, "magnetic_order_without_4f_moments": "none"}, "notes_on_the_results": {"notes": ["The second strongest line, at 166 cm⁻¹, is 95% as strong as the strongest, so a small error could make them change places.", "The Born charges, as means over directions and each element's atoms, are 1.16 for Ag, 2.75 for Ba, 3.86 for Tb and −2.59 for S. A line's dipole needn't follow from the mean Born charges, since their principal values run from 2.86 to 4.45 for Tb and from −3.56 to −1.70 for S.", "The lowest vibration at Γ, at 19 cm⁻¹, is too near zero to tell whether the crystal would distort.", "The remaining notes are on the crystal's structure and ground state.", "The crystal lies 21 meV per atom above another structure of this formula, one from OQMD in space group Cmcm."]}, "run_times": {"this_property": ["Our DFT code, r²SCAN+rVV10 finite-difference Γ-point phonons with their ground state (12 atoms, 96 k-points): 9.7 min on 16 vCPUs (AMD EPYC).", "Our DFT code, r²SCAN DFPT permittivity and Born charges with their ground state (12 atoms, 96 k-points, 1,024-point k-mesh for the field's response in a reduced basis, 1,600-point k-mesh for the sum of the electric susceptibility): 12 min on 16 vCPUs (AMD EPYC).", "Together these used 5.7 vCPU-hours."]}}